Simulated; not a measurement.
{"formula": "AlP", "space_group": "P6_3/mmc", "property": "phonon-limited electrical resistivity", "method": {"name": "Harmonic phonons and their coupling to the electrons by linear response in r²SCAN, without spin–orbit coupling, and then the Boltzmann equation, whose result our own script scales to the converged plasma energy", "program": "dft", "known_error": "In our tests it gave 0.35 to 1.6 times the measured resistivities of 37 compounds, and typically 0.85 times."}, "notes": ["The mesh of phonons stands for a supercell 14 Å wide. The electrons' smearing of 0.4 eV, with which the phonons were calculated, can hide a weak charge-density wave. For the sums over the Fermi surface, the phonons and their coupling were interpolated onto a much denser mesh.", "The resistivity that is given without an axis is the inverse of the conductivity's mean over directions, the mean free path is a mean too, and the plasma energy a root mean square.", "In our tests on 20 superconductors, λ in r²SCAN was typically 1.5 times the value inferred from experiment."], "values": {"resistivity_300K_microohm_cm": 35, "resistivity_by_axis_300K_microohm_cm": {"a": 44, "c": 25}, "resistivity_rise_300K_percent_per_K": 0.4, "resistivity_77K_microohm_cm": 3.3, "resistivity_of_8nm_wire_along_best_of_three_axes_300K_microohm_cm": 48, "current_weighted_mean_free_path_300K_nm": 14, "drude_lifetime_300K_fs": 15, "electronic_thermal_conductivity_by_wiedemann_franz_300K_W_per_m_K": 21, "plasma_energy_eV": 3.1, "plasma_energy_by_axis_eV": {"a": 2.7, "c": 3.7}, "root_mean_square_fermi_speed_1e6_m_per_s": 0.82, "states_of_both_spins_at_fermi_level_per_eV_per_atom": 0.09, "electron_phonon_coupling_lambda": 0.28, "transport_electron_phonon_coupling": 0.3, "phonon_energy_below_which_half_of_the_transport_coupling_lies_meV": 25, "phonon_energy_below_which_half_of_the_resistivity_at_77K_lies_meV": 22}, "structure": {"cell": {"a": 3.598, "c": 5.705}, "sites": [["Al", "2a", 0, 0, 0], ["P", "2c", "1/3", "2/3", 0.25]], "relaxed_in": "r²SCAN", "starting_structure": "a calculated one from the Materials Cloud three-dimensional crystals database, as copied in the data set Massive Atomic Diversity"}, "ground_state": {"method": "r²SCAN", "program": "dft", "energy_above_hull_meV_per_atom": 309, "magnetic_order": "none"}, "notes_on_the_results": {"notes": ["In μΩ cm, the resistivity is 1207 times the transport coupling, λ_tr, over the square of the plasma energy in eV, times 0.90 for how fully 300 K excites the phonons, and times 1.04 for the rest: the current favours the states that scatter least, and the bands change within kT of the Fermi level. The rise with temperature and the value at 77 K are by Ziman's formula, which at 77 K lay 10 to 80% above the full Boltzmann equation in our tests.", "The wire is a square one along c, the best of three directions at right angles, whose walls scatter every electron diffusely. Wires in other directions may differ: in our two tests on cubic metals, they gave up to 7% more in NiAl, and about twice as much in ReO₃.", "The mean free path isn't scaled to the converged plasma energy, and its convergence with the mesh for the Fermi surface wasn't checked. With an eighth of the points on the mesh for the Fermi surface, the resistivity comes out 1% higher, and the wire's differs by 7%. The density of states on the mesh for the Fermi surface is 3% below the converged one, so λ is probably about as much too low. The figure that is given for the states at the Fermi level is the converged one, and not the mesh's. The phonons' own mesh wasn't refined. At q = (0, 0, 0.5) and q = (0.5, 0, 0.5) in the reciprocal axes of the cell that is given, where a distortion would double the primitive cell, the phonons are merely interpolated, so an instability there could be missed.", "The remaining notes are on the crystal's structure and ground state.", "The crystal lies 309 meV per atom above another structure of this formula, a measured one (COD 9008831) in space group F-43m."]}, "run_times": {"this_property": ["r²SCAN single point (4 atoms, 196 k-points): 2 s on 4 vCPUs (Intel Xeon 6975P-C).", "r²SCAN relaxation (4 atoms, 847 k-points, 4 steps): 4 s on 16 vCPUs (AMD EPYC).", "r²SCAN relaxation (4 atoms, 4,332 k-points, 3 steps): 5 s on 4 vCPUs (AMD EPYC 9R45).", "r²SCAN DFPT electron–phonon coupling with its ground state, Boltzmann resistivity and Eliashberg equations (4 atoms, 1,296 k-points, 48-point q-mesh, 24,576-point fine k- and q-mesh): 11 min on 16 vCPUs (AMD EPYC).", "Together these used 3.0 vCPU-hours."]}}